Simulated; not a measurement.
{"series": "A free film of a compound in the phase tetragonal (P4₂/nmc) with (112) faces, 8 layers of cations thick, with its lattice free, bare", "what_changes": "the compound", "about": "These values are gathered from the members' own records, and the series may have further members that aren't given here. A pair of members is compared in the methods that have both. The methods disagree on it if two put it in opposite orders, each by more than any stated margin, and it's otherwise too close to tell if one is within that margin. Signs are counted likewise. A percentage is null where the mean size is within the margin. Agreement between methods doesn't show that they're right.", "quantities": [{"quantity": "the film's energy over the compound's usual crystal, in meV per cation", "methods_and_checks": ["Single points, in VASP unless another code is named, on r²SCAN+rVV10 structures that the learned potential PET-MAD searched, at 0 K with static nuclei. One-shot HSE06 is HSE06's energy and levels on r²SCAN+rVV10's orbitals, without self-consistency. r²SCAN+rVV10's bare surface energies, as means over Wulff shapes, against 17 measured on oxides, nearly all by calorimetry on powders: 28% off on average (our mark is 25%), and 7 are too large in size; the changes between them are 79% off (mark 50%), and 37 of 49 go the right way. This missed our marks. The measurements disagree too: monoclinic ZrO2 has 3.45 J/m² by its heat of solution (Radha et al., 2009), and 1.93 by that of adsorbing water (Drazin and Castro, 2015). r²SCAN+rVV10's shifts of the outer atoms, against 18 from diffraction on TiO2, Al2O3, MgO and ZnO: 64% off on average (our mark is 40%), and 12 are too large in size; 16 of 18 have the right sign. This missed our marks. A search with twice the effort, from another seed, found a lower form, by over 0.02 J/m², in 0 of 40 bare films that keep their phase. The largest gain was 0.00 J/m², or 0% of their mean surface energy. The records give the forms so found, but a film with no such start may have missed as much."], "members": [{"member": "HfO2", "note": "It has left its phase, as it was cut.", "r²SCAN+rVV10": 564.3, "r²SCAN": 509.7, "PBEsol": 466.7, "LDA": 513.1, "one-shot HSE06": 475.0, "HSE06": 474.0}, {"member": "ZrO2", "note": "It has left its phase, as it was cut, and its middle fits the monoclinic (P2₁/c) crystal.", "r²SCAN+rVV10": 441.1, "r²SCAN": 384.3, "PBEsol": 352.2, "LDA": 405.8, "one-shot HSE06": 355.6, "HSE06": 355.3}, {"member": "Hf0.5Zr0.5O2", "note": "It has left its phase, as it was cut, and its middle fits the polar orthorhombic (Pca2₁) crystal. DFT relaxed no start in that phase.", "r²SCAN+rVV10": 597.9, "r²SCAN": 543.4, "PBEsol": 508.6, "LDA": 556.3, "one-shot HSE06": 519.0, "HSE06": 518.6}], "agreement": {"margin": 3.0, "all methods": {"on_each_member's_sign": {"agree": 3, "disagree": 0}, "on_each_pair's_order": {"agree": 3, "disagree": 0}}, "r²SCAN against r²SCAN+rVV10": {"on_each_member's_sign": {"agree": 3, "disagree": 0}, "on_each_pair's_order": {"agree": 3, "disagree": 0}, "mean_difference": -55.3, "mean_absolute_difference_as_percent_of_the_mean_size": 10.3, "mean_absolute_difference_in_changes_between_members_as_percent_of_their_mean_size": 1.5}, "PBEsol against r²SCAN+rVV10": {"on_each_member's_sign": {"agree": 3, "disagree": 0}, "on_each_pair's_order": {"agree": 3, "disagree": 0}, "mean_difference": -91.9, "mean_absolute_difference_as_percent_of_the_mean_size": 17.2, "mean_absolute_difference_in_changes_between_members_as_percent_of_their_mean_size": 5.5}, "LDA against r²SCAN+rVV10": {"on_each_member's_sign": {"agree": 3, "disagree": 0}, "on_each_pair's_order": {"agree": 3, "disagree": 0}, "mean_difference": -42.7, "mean_absolute_difference_as_percent_of_the_mean_size": 8.0, "mean_absolute_difference_in_changes_between_members_as_percent_of_their_mean_size": 10.1}, "one-shot HSE06 against r²SCAN+rVV10": {"on_each_member's_sign": {"agree": 3, "disagree": 0}, "on_each_pair's_order": {"agree": 3, "disagree": 0}, "mean_difference": -84.6, "mean_absolute_difference_as_percent_of_the_mean_size": 15.8, "mean_absolute_difference_in_changes_between_members_as_percent_of_their_mean_size": 6.6}, "HSE06 against r²SCAN+rVV10": {"on_each_member's_sign": {"agree": 3, "disagree": 0}, "on_each_pair's_order": {"agree": 3, "disagree": 0}, "mean_difference": -85.1, "mean_absolute_difference_as_percent_of_the_mean_size": 15.9, "mean_absolute_difference_in_changes_between_members_as_percent_of_their_mean_size": 7.0}}}, {"quantity": "the film's gap, in eV", "methods_and_checks": ["Single points, in VASP unless another code is named, on r²SCAN+rVV10 structures that the learned potential PET-MAD searched, at 0 K with static nuclei. One-shot HSE06 is HSE06's energy and levels on r²SCAN+rVV10's orbitals, without self-consistency. The crystals' ionisation energies in HSE06, one-shot or self-consistent, against 9 from photoemission on oxides and GaN: 7% off on average (our mark is 10%), and 3 are too large in size; the changes between them are 71% off (mark 50%), and 24 of 27 go the right way. This missed our marks. A search with twice the effort, from another seed, found a lower form, by over 0.02 J/m², in 0 of 40 bare films that keep their phase. The largest gain was 0.00 J/m², or 0% of their mean surface energy. The records give the forms so found, but a film with no such start may have missed as much. One-shot gaps are wider than self-consistent ones by 10% in TiO2, 32% in CeO2, and within 5% of them in our other compounds that had both."], "members": [{"member": "HfO2", "note": "It has left its phase, as it was cut.", "r²SCAN+rVV10": 4.31, "one-shot HSE06": 5.56, "HSE06": 5.44}, {"member": "ZrO2", "note": "It has left its phase, as it was cut, and its middle fits the monoclinic (P2₁/c) crystal.", "r²SCAN+rVV10": 4.27, "one-shot HSE06": 5.45, "HSE06": 5.36}, {"member": "Hf0.5Zr0.5O2", "note": "It has left its phase, as it was cut, and its middle fits the polar orthorhombic (Pca2₁) crystal. DFT relaxed no start in that phase.", "r²SCAN+rVV10": 4.08, "one-shot HSE06": 5.28, "HSE06": 5.15}], "agreement": {"margin": 0.05, "all methods": {"on_each_member's_sign": {"agree": 3, "disagree": 0}, "on_each_pair's_order": {"agree": 2, "disagree": 0, "too_close_to_tell": 1}}, "one-shot HSE06 against r²SCAN+rVV10": {"on_each_member's_sign": {"agree": 3, "disagree": 0}, "on_each_pair's_order": {"agree": 2, "disagree": 0, "too_close_to_tell": 1}, "mean_difference": 1.21, "mean_absolute_difference_as_percent_of_the_mean_size": 28.7, "mean_absolute_difference_in_changes_between_members_as_percent_of_their_mean_size": 30.4}, "HSE06 against r²SCAN+rVV10": {"on_each_member's_sign": {"agree": 3, "disagree": 0}, "on_each_pair's_order": {"agree": 2, "disagree": 0, "too_close_to_tell": 1}, "mean_difference": 1.1, "mean_absolute_difference_as_percent_of_the_mean_size": 26.0, "mean_absolute_difference_in_changes_between_members_as_percent_of_their_mean_size": 26.1}}}, {"quantity": "the mean strain of the free lattice, in per cent", "methods_and_checks": ["Single points, in VASP unless another code is named, on r²SCAN+rVV10 structures that the learned potential PET-MAD searched, at 0 K with static nuclei. One-shot HSE06 is HSE06's energy and levels on r²SCAN+rVV10's orbitals, without self-consistency. It hasn't been checked against measurements. A search with twice the effort, from another seed, found a lower form, by over 0.02 J/m², in 0 of 40 bare films that keep their phase. The largest gain was 0.00 J/m², or 0% of their mean surface energy. The records give the forms so found, but a film with no such start may have missed as much."], "members": [{"member": "HfO2", "note": "It has left its phase, as it was cut.", "r²SCAN+rVV10": -2.54}, {"member": "ZrO2", "note": "It has left its phase, as it was cut, and its middle fits the monoclinic (P2₁/c) crystal.", "r²SCAN+rVV10": -2.43}, {"member": "Hf0.5Zr0.5O2", "note": "It has left its phase, as it was cut, and its middle fits the polar orthorhombic (Pca2₁) crystal. DFT relaxed no start in that phase.", "r²SCAN+rVV10": 0.48}]}]}